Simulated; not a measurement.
{"formula": "Y5Zn", "space_group": "P4/mmm", "property": "Bader charges", "method": {"name": "r²SCAN, with Bader's analysis of the density", "program": "our DFT code", "known_error": "In our tests on over 100 crystals, our DFT code's and VASP's mean charges of an element differed by 0.01 e in the median, and by about 0.3 e at most, in perchlorates, where our DFT code's match a calculation with all the electrons."}, "notes": ["A Bader charge is not an oxidation state: in a salt it's usually smaller, and in an alloy it also counts how the atoms share the space.", "Our own script averages the atoms' charges, and gives any maximum of the density on a bond between two like atoms of a non-metal or metalloid to those atoms.", "The remaining notes are on the crystal's structure and ground state.", "r²SCAN can give a metal moments that are too large, or that the real one lacks, and can choose the wrong order."], "caution": "Some of these results are doubtful; see the notes after them.", "values": {"mean_charges_e": null}, "structure": {"cell": {"a": 3.643, "c": 13.527}, "sites": [["Y", "1a", 0, 0, 0], ["Y", "2g", 0, 0, 0.3705], ["Y", "2h", 0.5, 0.5, 0.1869], ["Zn", "1d", 0.5, 0.5, 0.5]], "relaxed_in": "r²SCAN", "starting_structure": "a calculated one from the Alexandria database"}, "ground_state": {"method": "r²SCAN", "program": "our DFT code", "energy_above_hull_meV_per_atom": 51, "magnetic_order": "antiferromagnetic"}, "notes_on_the_results": {"notes": ["A run for this analysis departs from the ground state's: a moment differs by 0.59 μB. So one of the two isn't converged, or they are in different states. For that reason its figures, which follow, don't count as the crystal's values.", "Bader charges, in e, as each element's mean: Zn −1.65.", "The density has maxima away from the nuclei, whose 0.74 electrons per formula unit belong to no atom.", "Some are so faint that a small change of the density could remove them. Y has +0.48 e with them and about +0.33 without, so its charge is not settled.", "The atoms' regions have mean volumes, in Å³, of: Y 28.3 and Zn 30.8. They leave out 4% of the cell, where the density is under 0.001 electrons per bohr³ or belongs to no atom."]}, "run_times": {"this_property": ["Our DFT code, r²SCAN single point with Bader charges, 2 runs (12 atoms, 256 k-points, spin-polarised): 48 to 57 s each on 16 vCPUs (AMD EPYC)."]}}